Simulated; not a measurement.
{"formula": "Ti4AgIn", "space_group": "Cmmm", "property": "electric field gradients and quadrupole couplings", "method": {"name": "r²SCAN", "program": "dft", "known_error": "In our tests on 74 crystals, 83 quadrupole couplings of various elements lay typically 10% from the measured ones, and within 25% four times in five, though small ones can be far off."}, "notes": ["The gradients are for atoms at rest. Vzz is the tensor's principal value of largest size. A coupling is the size of eQVzz/h, for the isotope's tabulated quadrupole moment Q (Stone, IAEA, INDC(NDS)-0833, 2021). A site's number counts its element's sites in the structure's order.", "Spin–orbit coupling is left out, which can move the gradients at and beside In. In our tests it moved some heavy elements' by next to nothing, and Bi's in Bi₂Se₃ by over half."], "caution": "Some of these results are doubtful; see the notes after them.", "structure": {"cell": {"a": 3.997, "b": 13.355, "c": 3.995}, "sites": [["Ti", "4i", 0, 0.3238, 0], ["Ti", "4j", 0, 0.1752, 0.5], ["Ag", "2a", 0, 0, 0], ["In", "2c", 0.5, 0, 0.5]], "relaxed_in": "r²SCAN", "starting_structure": "a calculated one from the Alexandria database"}, "values": {"sites": {"Ti1": {"Vzz_1e21_V_per_m2": -1.32, "asymmetry": 0.67, "isotope": "49Ti", "quadrupole_coupling_size_MHz": 7.89, "highest_NQR_line_MHz": 1.61}, "Ti2": {"Vzz_1e21_V_per_m2": -1.34, "asymmetry": 0.71, "isotope": "49Ti", "quadrupole_coupling_size_MHz": 8.02, "highest_NQR_line_MHz": 1.63}, "Ag": {"Vzz_1e21_V_per_m2": -11.1, "asymmetry": 0.02}, "In": {"Vzz_1e21_V_per_m2": -13.7, "asymmetry": 0.03, "Vzz_axis": "along b", "isotope": "115In", "quadrupole_coupling_size_MHz": 255, "highest_NQR_line_MHz": 42.5}}}, "ground_state": {"method": "r²SCAN", "program": "dft", "energy_above_hull_meV_per_atom": 6, "magnetic_order": "none"}, "notes_on_the_results": {"notes": ["By Löwdin's projections, In's p orbital along the axis of Vzz holds 1.10 electrons, and the two across it 0.88 each on average. These counts move charge from anions to cations, so they compare only between sites with like neighbours, and to about 0.03 electron. In our tests such counts followed large changes of a gradient, but not always those of about 10%.", "At Ti1, Ti2 and Ag, a coarser mesh of k-points may change the gradient by up to a quarter, or by 0.04 × 10²¹ V/m² where it is small."]}, "run_times": {"this_property": ["r²SCAN single point with electric field gradients (6 atoms, 3,822 k-points): 15 s on 16 vCPUs (AMD EPYC).", "r²SCAN single point with electric field gradients (6 atoms, 1,728 k-points): 29 s on 4 vCPUs (AMD EPYC).", "r²SCAN single point (6 atoms, 864 k-points): 20 s on 4 vCPUs (AMD EPYC).", "Together these used 7.3 vCPU-minutes."]}}